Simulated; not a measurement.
{"series": "Ru adatoms at steps of Pt", "what_changes": "the step", "about": "These values are gathered from the members' own records, and the series may have further members that aren't given here. A pair of members is compared in the methods that have both. The methods disagree on it if two put it in opposite orders, each by more than any stated margin, and it's otherwise too close to tell if one is within that margin. Signs are counted likewise. A percentage is null where the mean size is within the margin. Agreement between methods doesn't show that they're right.", "quantities": [{"quantity": "barrier for hopping along the step's foot, in eV", "methods_and_checks": ["Plane-wave PAW in the DFT code. Sites and paths were searched on a learned potential that was corrected to each member's first method, and were converged in every semilocal one, while any hybrid's values are single points. The steps lie only four to six rows apart, and wider terraces weren't tried. That, the slab's thinness and its k-mesh can each move a small value by a large part of itself. A barrier for hopping is the highest saddle on the lowest route that was found from the adatom's lowest site to a copy of it, less that site's energy. Against 5 measured barriers along steps, r²SCAN+rVV10's median error is 35% (0.27 eV), and against 10 measured Ehrlich–Schwoebel barriers it is 0.15 eV (120% of their mean size), with 0.68 eV the worst. PBEsol's are 39% and 136%, and RPBE's 30% and 98%. Always guessing the median measured value would err by 18% and 0.05 eV (44%), so both miss our marks. It was noticed afterwards that one measured descent probably counts from a trap at the step's brink. Counted so, r²SCAN+rVV10's median error falls to 0.10 eV (85%), which still misses. Real steps have kinks, at which descent can be easier."], "members": [{"member": "a B step (with a triangular microfacet) of Pt(111)", "note": "Its own record lists a doubt.", "PBEsol": 0.683, "r²SCAN+rVV10": 0.685, "RPBE": 0.553}, {"member": "a close-packed step of Pt(100)", "note": "Its own record lists a doubt.", "r²SCAN+rVV10": 0.832, "PBEsol": 0.952, "RPBE": 0.799}, {"member": "an A step (with a square microfacet) of Pt(111)", "note": "Its own record lists a doubt, and the adatom is only metastable on the surface.", "PBEsol": 1.02, "r²SCAN+rVV10": 0.851, "RPBE": 0.852}], "agreement": {"margin": 0.02, "all methods": {"on_each_member's_sign": {"agree": 3, "disagree": 0}, "on_each_pair's_order": {"agree": 2, "disagree": 0, "too_close_to_tell": 1}}, "r²SCAN+rVV10 against PBEsol": {"on_each_member's_sign": {"agree": 3, "disagree": 0}, "on_each_pair's_order": {"agree": 2, "disagree": 0, "too_close_to_tell": 1}, "mean_difference": -0.0957, "mean_absolute_difference_as_percent_of_the_mean_size": 11.0, "mean_absolute_difference_in_changes_between_members_as_percent_of_their_mean_size": 50.7}, "RPBE against PBEsol": {"on_each_member's_sign": {"agree": 3, "disagree": 0}, "on_each_pair's_order": {"agree": 3, "disagree": 0}, "mean_difference": -0.15, "mean_absolute_difference_as_percent_of_the_mean_size": 17.0, "mean_absolute_difference_in_changes_between_members_as_percent_of_their_mean_size": 11.3}}}, {"quantity": "Ehrlich–Schwoebel barrier, by a hop, in eV", "methods_and_checks": ["Plane-wave PAW in the DFT code. Sites and paths were searched on a learned potential that was corrected to each member's first method, and were converged in every semilocal one, while any hybrid's values are single points. The steps lie only four to six rows apart, and wider terraces weren't tried. That, the slab's thinness and its k-mesh can each move a small value by a large part of itself. An Ehrlich–Schwoebel barrier is the descent's saddle less that of the terrace's hop. Against 5 measured barriers along steps, r²SCAN+rVV10's median error is 35% (0.27 eV), and against 10 measured Ehrlich–Schwoebel barriers it is 0.15 eV (120% of their mean size), with 0.68 eV the worst. PBEsol's are 39% and 136%, and RPBE's 30% and 98%. Always guessing the median measured value would err by 18% and 0.05 eV (44%), so both miss our marks. It was noticed afterwards that one measured descent probably counts from a trap at the step's brink. Counted so, r²SCAN+rVV10's median error falls to 0.10 eV (85%), which still misses. Real steps have kinks, at which descent can be easier."], "members": [{"member": "a B step (with a triangular microfacet) of Pt(111)", "note": "Its own record lists a doubt.", "PBEsol": 0.356}, {"member": "a close-packed step of Pt(100)", "note": "Its own record lists a doubt.", "PBEsol": 0.189, "RPBE": 0.09}, {"member": "an A step (with a square microfacet) of Pt(111)", "note": "Its own record lists a doubt, and the adatom is only metastable on the surface.", "PBEsol": 0.19}]}, {"quantity": "Ehrlich–Schwoebel barrier, by exchange, in eV", "methods_and_checks": ["Plane-wave PAW in the DFT code. Sites and paths were searched on a learned potential that was corrected to each member's first method, and were converged in every semilocal one, while any hybrid's values are single points. The steps lie only four to six rows apart, and wider terraces weren't tried. That, the slab's thinness and its k-mesh can each move a small value by a large part of itself. An Ehrlich–Schwoebel barrier is the descent's saddle less that of the terrace's hop. Against 5 measured barriers along steps, r²SCAN+rVV10's median error is 35% (0.27 eV), and against 10 measured Ehrlich–Schwoebel barriers it is 0.15 eV (120% of their mean size), with 0.68 eV the worst. PBEsol's are 39% and 136%, and RPBE's 30% and 98%. Always guessing the median measured value would err by 18% and 0.05 eV (44%), so both miss our marks. It was noticed afterwards that one measured descent probably counts from a trap at the step's brink. Counted so, r²SCAN+rVV10's median error falls to 0.10 eV (85%), which still misses. Real steps have kinks, at which descent can be easier."], "members": [{"member": "a B step (with a triangular microfacet) of Pt(111)", "note": "Its own record lists a doubt.", "PBEsol": -0.036}, {"member": "a close-packed step of Pt(100)", "note": "Its own record lists a doubt.", "PBEsol": -0.758, "RPBE": -0.614}, {"member": "an A step (with a square microfacet) of Pt(111)", "note": "Its own record lists a doubt, and the adatom is only metastable on the surface.", "PBEsol": -0.309}]}, {"quantity": "energy at the step's foot, from the terrace, in eV", "methods_and_checks": ["Plane-wave PAW in the DFT code. Sites and paths were searched on a learned potential that was corrected to each member's first method, and were converged in every semilocal one, while any hybrid's values are single points. The steps lie only four to six rows apart, and wider terraces weren't tried. That, the slab's thinness and its k-mesh can each move a small value by a large part of itself. It is negative where the step's foot binds the adatom more strongly than the terrace does. It wasn't checked against measurements."], "members": [{"member": "a B step (with a triangular microfacet) of Pt(111)", "note": "Its own record lists a doubt."}, {"member": "a close-packed step of Pt(100)", "note": "Its own record lists a doubt.", "RPBE": -0.156}, {"member": "an A step (with a square microfacet) of Pt(111)", "note": "Its own record lists a doubt, and the adatom is only metastable on the surface."}]}, {"quantity": "adsorption energy at the step's foot, in eV", "methods_and_checks": ["Plane-wave PAW in the DFT code. Sites and paths were searched on a learned potential that was corrected to each member's first method, and were converged in every semilocal one, while any hybrid's values are single points. The steps lie only four to six rows apart, and wider terraces weren't tried. That, the slab's thinness and its k-mesh can each move a small value by a large part of itself. An adsorption energy is from the clean slab and the free atom, and is negative where the atom binds. Against 26 measured adsorption energies of metal atoms, nearly all on metals, r²SCAN+rVV10's median error is 26% (0.53 eV; always guessing the measured median gives 15%), and it binds too strongly in 21. That misses our mark of 10%."], "members": [{"member": "a B step (with a triangular microfacet) of Pt(111)", "note": "Its own record lists a doubt.", "PBEsol": -6.164, "r²SCAN+rVV10": -5.619, "RPBE": -4.621}, {"member": "a close-packed step of Pt(100)", "note": "Its own record lists a doubt.", "r²SCAN+rVV10": -5.906, "PBEsol": -6.501, "RPBE": -4.947}, {"member": "an A step (with a square microfacet) of Pt(111)", "note": "Its own record lists a doubt, and the adatom is only metastable on the surface.", "PBEsol": -6.451, "r²SCAN+rVV10": -5.826, "RPBE": -4.897}], "agreement": {"margin": 0.02, "all methods": {"on_each_member's_sign": {"agree": 3, "disagree": 0}, "on_each_pair's_order": {"agree": 3, "disagree": 0}}, "r²SCAN+rVV10 against PBEsol": {"on_each_member's_sign": {"agree": 3, "disagree": 0}, "on_each_pair's_order": {"agree": 3, "disagree": 0}, "mean_difference": 0.588, "mean_absolute_difference_as_percent_of_the_mean_size": 9.2, "mean_absolute_difference_in_changes_between_members_as_percent_of_their_mean_size": 23.7}, "RPBE against PBEsol": {"on_each_member's_sign": {"agree": 3, "disagree": 0}, "on_each_pair's_order": {"agree": 3, "disagree": 0}, "mean_difference": 1.55, "mean_absolute_difference_as_percent_of_the_mean_size": 24.3, "mean_absolute_difference_in_changes_between_members_as_percent_of_their_mean_size": 3.3}}}]}